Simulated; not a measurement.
{"formula": "Zn2MoO4(SeO3)", "space_group": "P2_1", "property": "relaxed structure and ground state", "method": {"name": "vdW-DF-cx", "program": "VASP 6.6.1", "in_general": "The crystal is relaxed with density functional theory in VASP, a plane-wave PAW code, using vdW-DF-cx, a nonlocal van der Waals functional, with spin. DFT starts from a learned potential's guess (PET-MAD or PET-OMat) where that lies near the starting structure, and from the starting structure too where the guess goes far. A few collinear magnetic orders are tried wherever a moment survives, and the relaxation keeps the starting symmetry unless such an order lowers it. All this is at 0 K, for perfectly ordered crystals, without zero-point energy, spin–orbit coupling or a Hubbard U. VASP gives the energies, forces and stresses, and our own optimiser moves the atoms and the cell, with the stress corrected for the finite cutoff."}, "values": {"volume_Å3_per_atom": 13.83, "density_g_per_cm3": 4.56, "formation_energy_eV_per_atom": -1.524, "band_gap_eV": 3.63, "least_direct_gap_eV": 3.63, "magnetic_order": "none"}, "structure": {"cell": {"a": 5.151, "b": 8.298, "c": 7.203, "beta": 98.78}, "sites": [["Zn", "2a", 0.0312, 0, 0.271], ["Zn", "2a", 0.4401, 0.1788, 0.9869], ["Mo", "2a", 0.429, 0.6668, 0.4861], ["Se", "2a", 0.0372, 0.8802, 0.8796], ["O", "2a", 0.1689, 0.3458, 0.9525], ["O", "2a", 0.2046, 0.6977, 0.8754], ["O", "2a", 0.226, 0.511, 0.5513], ["O", "2a", 0.2477, 0.8471, 0.453], ["O", "2a", 0.2624, 0.9768, 0.0486], ["O", "2a", 0.2911, 0.1912, 0.3337], ["O", "2a", 0.4745, 0.1118, 0.7311]], "relaxed_in": "vdW-DF-cx", "starting_structure": "a measured one from the Crystallography Open Database", "before_relaxation": {"space_group": "P2_1", "cell": {"a": 5.181, "b": 8.324, "c": 7.154, "beta": 98.41}, "sites": [["Zn", "2a", 0.0326, 0, 0.2727], ["Zn", "2a", 0.4387, 0.1808, 0.9939], ["Mo", "2a", 0.4259, 0.6681, 0.4849], ["Se", "2a", 0.0429, 0.8792, 0.8822], ["O", "2a", 0.1622, 0.3446, 0.9532], ["O", "2a", 0.2018, 0.6987, 0.8757], ["O", "2a", 0.2207, 0.5145, 0.5447], ["O", "2a", 0.2507, 0.8475, 0.4551], ["O", "2a", 0.2667, 0.9731, 0.0444], ["O", "2a", 0.304, 0.1872, 0.3297], ["O", "2a", 0.4735, 0.1173, 0.7305]]}}, "measured": ["Measured at 293 K: a = 5.181 Å, b = 8.324 Å, c = 7.154 Å and β = 98.41° (Nguyen et al., Inorganic Chemistry, 2011; COD 4325286). The relaxed volume is 0.3% smaller. In the measured cell, the relaxed fractional coordinates put every atom within 0.09 Å of its measured place."], "notes_on_the_results": {"notes": ["Relaxed Zn₂MoO₄(SeO₃): space group P2_1, 22 atoms in the primitive cell, 13.83 Å³ per atom, 4.56 g/cm³", "Neighbours: Zn1 has 6 O at 1.98 to 2.21 Å [ZnO₆ octahedron, uneven bonds, angles 70 to 107°]. Zn2 has 5 O (4 at 1.95 to 1.99 and 1 at 2.72 Å) [1 more O at 2.94 Å]. Mo has 4 O (1 at 1.76, 2 at 1.77 and 1 at 1.80 Å) [MoO₄ tetrahedron]. Se has 3 O (2 at 1.74 and 1 at 1.75 Å) [SeO₃ trigonal pyramid]. O1 and O5 have 1 Se at 1.74 to 1.75 Å and 2 Zn at 1.96 to 2.19 Å. O2 has 1 Se at 1.74 Å and 2 Zn at 1.95 and 2.21 Å. O3, O4 and O7 have 1 Mo at 1.76 to 1.77 Å and 1 Zn at 1.96 to 2.03 Å (Mo–O–Zn 133 to 148°). O6 has 1 Mo at 1.80 Å and 2 Zn at 2.08 and 2.72 Å. The shortest Zn–Mo distance is 3.35 Å and Zn–Zn 3.48 Å.", "Formation energy: −1.524 eV per atom, from hcp Zn (space group P6_3/mmc), bcc Mo (space group Im-3m), trigonal Se (space group P3_121) and O₂ molecules.", "Magnetism: no moments survive from a start with parallel spins.", "Band gap (vdW-DF-cx): 3.63 eV, direct, at Γ. The valence bands are as high at a point near k = (0.07, 0.06, 0.14), to within 0.01 eV. Here k is in the reciprocal axes of the conventional cell."]}, "run_times": {"this_calculation": ["The learned potential PET-MAD, first guess at the structure, which DFT may not use (22 atoms): 18 s on 4 vCPUs (AMD EPYC).", "VASP, vdW-DF-cx single point, 2 runs (22 atoms): 1.8 min (20 k-points, spin-polarised, light settings) and 2.4 min (72 k-points) on 32 vCPUs.", "The learned potential PET-OMat, finite-difference Hessian to precondition DFT's relaxation (22 atoms): 10 s on 4 vCPUs (AMD EPYC).", "VASP, vdW-DF-cx relaxation (22 atoms, 20 k-points, 4 steps): 3.0 min on 32 vCPUs (AMD EPYC).", "VASP, vdW-DF-cx single point with band energies (22 atoms, 36 k-points, bands at 110 k-points): 5.0 min on 32 vCPUs (Intel Xeon).", "Together these used 6.5 vCPU-hours."]}}